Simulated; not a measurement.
{"material": "I4/mmm TiAl₃(101) on I4/mmm In(110)", "family": "joints between two conductors", "design": {"substrate": "In", "film": "TiAl3", "fit": 1}, "method": "One abrupt interface between two stoichiometric slabs in vacuum, at 0 K, with the film strained to the substrate. Indices are on the axes of each space group's standard setting. Each crystal was relaxed beforehand in r²SCAN+rVV10 in VASP. The learned potential PET-MAD ranked its faces and endings, and with D3 chose the arrangement, and but for magnetic metals and some other magnets set the film's thinning and inner displacements and each slab's far face, which DFT holds as they are. r²SCAN+rVV10 in our DFT code (PAW, 480 eV, dipole correction) relaxed up to 6 Å on each side of the interface, and the same atoms of each slab alone, for up to three pairs of endings. The values are those of the pair with the highest work of separation less the cost of its two cuts, which is the potential's less what the bare slabs gain in DFT. That pair's bare film is then compared, by its shape, with a table, made once beforehand, of the substrates that this library's calculations relaxed for the same cut of its face. Here the most like of them lies clearly above the lowest in a cell that tiles this one, of those with no more paired anions. So the film is also started from that lowest slab, strained to fit, and relaxed and run in the same way as the search's. It ends 0.09 J/m² lower, so the work of separation, the film's bare levels and the contact potential are that film's.", "check_against_measurements": {"summary": "The works were compared with published values for 30 pairs. The 6 pairs of solid elements, whose values rest on estimated surface energies, were 0.27 J/m² off (root mean square), but the 24 of a metal on a carbide, nitride or boride, mostly measured as liquid drops and then raised by 28% (the median by which the solid metals' calculated surface energies exceed their liquids' measured surface tensions), were 1.3 J/m² too high on average, and their differences hardly beat predicting none (1.15 against 1.26 J/m²). The work functions of 41 faces, nearly all of elements, were 0.31 eV off, and 0.11 eV too low on average. Works between other compounds, and the distance, are unchecked. About a fifth of the library was added after this comparison: most of its magnets, ordered alloys and semimetals, every crystal of over 24 atoms, and those with Pr, Nd or a noble gas.", "properties": {"work of separation": {"bar": "missed, with an error in a change of 1.18 J/m², against a bar of 0.45 and 1.44 for predicting no change", "least_change_taken_as_resolved": "1.45 J/m²"}, "contact potential": {"bar": "missed, with an error in a change of 0.41 eV, against a bar of 0.30 and 0.82 for predicting no change", "least_change_taken_as_resolved": "0.45 eV"}}}, "warnings": ["Nothing tests how far the two crystals would react in time, or whether this interface could be grown. Other faces, endings or oxygen contents can give very different values."], "caution": "Some of these results are doubtful; see the notes after them.", "substrate": {"formula": "In", "space_group": "I4/mmm", "lattice_lengths_A": null, "face": "(110)", "cells_in_the_ending": 1, "outer_planes_before_relaxing": "In, In at 2.3 Å", "bare_work_function_eV": 4.11}, "film": {"formula": "TiAl3", "space_group": "I4/mmm", "lattice_lengths_A": [3.816, 3.816, 8.548], "face": "(101)", "cells_in_the_ending": 1, "outer_planes_before_relaxing": "Al, Ti at 0.9 Å, Al at 1.7 Å, Al at 2.6 Å", "on_the_relaxed_bare_face": "each element's outermost atom lies at a depth of 0.0 Å for Al and 1.6 Å for Ti", "note": "The lattice lengths are the unstrained crystal's, and the bare levels the strained film's.", "bare_work_function_eV": 4.26}, "fit": null, "values": {"work_of_separation_J_per_m2": 2.12, "shortest_distance_across_A": 2.75, "contact_potential_eV": 0.15}, "standard_errors": {}, "definitions": {"work_of_separation_J_per_m2": "The energy to part the interface into two relaxed slabs, with the film still strained.", "shortest_distance_across_A": "The shortest distance between an atom of the substrate and one of the film.", "contact_potential_eV": "The film's work function less the substrate's, on the bare faces that join."}, "search": ["the learned potential PET-MAD, with D3's dispersion, relaxed 32 placings of 2 pairs of endings, and has a work of separation of 2.20 J/m² for this one, against its own bare slabs", "TiAl₃ ends, before relaxing and in one cell of its face, in Al, Ti at 0.9 Å, Al at 1.7 Å, Al at 2.6 Å"], "other_endings": ["with TiAl₃ ending in Al, Al at 0.9 Å, Ti at 1.7 Å, Al at 2.6 Å, the search's own cells rank 0.67 J/m² behind in the same DFT, and that pair was taken no further"], "bonding": "shortest distance across 2.75 Å (Al–In, the film's atom first); contacts within 1.17 times their covalent radii and 0.7 Å of both atoms' shortest: Al–In 18.1 per nm² at 2.75–3.06 Å, Ti–In 14.7 per nm² at 2.79–3.46 Å", "structure": {"cell_A": [[-6.583, -6.645, 0.0], [3.416, -9.967, 0.0], [0.0, 0.0, 38.4]], "symbols": "In In In In In In In In In In In In In In In In In In In In In In In In In In In In In In In In In In In In In In In In Al Al Ti Al Al Al Ti Al Al Al Ti Al Al Al Ti Al Al Al Ti Al Al Al Ti Al Al Al Ti Al Al Al Ti Al Al Al Ti Al Al Al Ti Al Al Al Ti Al Al Al Ti Al Al Al Ti Al Al Al Ti Al Al Al Ti Al Al Al Ti Al Al Al Ti Al Al Al Ti Al Al Al Ti Al Al Al Ti Al", "substrate_atoms": 40, "positions_from_the_learned_potential_A": [[-3.2, -13.29, 7.21], [-1.55, -11.63, 9.55], [-3.2, -13.29, 11.88], [-1.62, -11.98, 14.41], [2.39, -7.96, 16.96], [-3.23, -9.97, 7.21], [-1.58, -8.31, 9.55], [-3.23, -9.97, 11.88], [-1.45, -8.62, 14.02], [-2.85, -10.33, 16.96], [-3.26, -6.65, 7.21], [-1.61, -4.99, 9.55], [-3.26, -6.64, 11.88], [-1.51, -5.08, 14.16], [-2.46, -7.22, 16.29], [-3.29, -3.32, 7.21], [-1.64, -1.67, 9.55], [-3.29, -3.32, 11.88], [1.62, -11.52, 13.97], [-0.13, -13.06, 17.02], [0.09, -9.97, 7.21], [1.74, -8.31, 9.55], [0.09, -9.97, 11.88], [1.94, -8.15, 14.1], [0.2, -10.01, 16.21], [0.06, -6.65, 7.21], [1.71, -4.99, 9.55], [0.06, -6.64, 11.88], [-4.65, -11.31, 14.5], [0.13, -5.69, 16.74], [0.03, -3.32, 7.21], [-4.91, -8.31, 9.55], [0.03, -3.32, 11.88], [-4.94, -8.2, 14.17], [-0.59, -2.81, 16.25], [-6.58, -6.65, 7.21], [-4.94, -4.99, 9.55], [-6.58, -6.64, 11.88], [-4.67, -5.04, 14.79], [-5.37, -7.2, 17.02], [-2.52, -7.38, 31.19], [-2.66, -4.84, 30.45], [-0.02, -4.86, 29.6], [-1.94, -6.79, 28.68], [-1.91, -4.08, 27.83], [-3.84, -6.03, 26.96], [-1.13, -5.97, 26.1], [-3.04, -7.91, 25.22], [-3.01, -5.19, 24.35], [-0.3, -5.14, 23.49], [-2.22, -7.09, 22.62], [-2.19, -4.38, 21.73], [-4.11, -6.34, 20.88], [-1.37, -6.24, 19.98], [1.36, -6.22, 19.2], [-3.31, -5.5, 18.38], [-0.57, -2.73, 31.19], [2.7, -10.16, 30.45], [-4.66, -6.85, 29.6], [0.01, -2.14, 28.68], [-3.13, -16.04, 27.83], [1.53, -11.34, 26.96], [-5.76, -7.97, 26.1], [-1.09, -3.26, 25.22], [2.35, -10.51, 24.35], [-4.93, -7.14, 23.49], [-0.28, -2.43, 22.62], [3.17, -9.7, 21.75], [1.23, -11.62, 20.85], [-6.04, -8.23, 19.99], [-3.32, -8.18, 19.03], [2.04, -10.77, 18.33], [-1.79, -14.69, 31.19], [-1.93, -12.15, 30.45], [0.71, -12.17, 29.6], [-1.2, -14.1, 28.68], [-1.18, -11.39, 27.83], [-3.1, -13.34, 26.96], [-0.39, -13.28, 26.1], [-2.31, -15.22, 25.22], [-2.28, -12.5, 24.35], [0.43, -12.46, 23.48], [-1.48, -14.4, 22.62], [-1.47, -11.67, 21.74], [-3.38, -13.62, 20.94], [-0.65, -13.55, 20.02], [-1.37, -3.54, 19.06], [-2.59, -12.8, 18.42], [0.16, -10.04, 31.19], [0.02, -7.5, 30.45], [-3.92, -14.16, 29.6], [0.75, -9.45, 28.68], [0.77, -6.74, 27.83], [-1.15, -8.69, 26.96], [1.56, -8.63, 26.1], [-0.36, -10.57, 25.22], [-0.33, -7.85, 24.35], [2.38, -7.8, 23.5], [0.45, -9.74, 22.62], [0.48, -7.03, 21.76], [-1.44, -8.97, 20.84], [1.29, -8.9, 20.02], [-2.6, -15.47, 19.2], [-0.58, -8.14, 18.32], [-4.47, -12.04, 31.19], [-4.61, -9.49, 30.45], [-1.97, -9.51, 29.6], [-3.89, -11.44, 28.68], [-3.86, -8.73, 27.83], [0.8, -4.03, 26.96], [-3.08, -10.62, 26.1], [1.59, -5.92, 25.22], [-4.96, -9.84, 24.35], [-2.26, -9.79, 23.48], [-4.19, -11.72, 22.62], [-4.15, -9.01, 21.74], [0.5, -4.31, 20.88], [-3.35, -10.88, 20.01], [-0.65, -10.85, 19.04], [-5.29, -10.14, 18.35]], "relaxed_positions_A": [[-3.2, -13.29, 7.21], [-1.55, -11.63, 9.55], [-3.2, -13.29, 11.88], [-1.62, -11.94, 14.5], [2.36, -7.98, 17.02], [-3.23, -9.97, 7.21], [-1.58, -8.31, 9.55], [-3.23, -9.97, 11.88], [-1.39, -8.56, 14.02], [-2.84, -10.31, 17.02], [-3.26, -6.65, 7.21], [-1.61, -4.99, 9.55], [-3.26, -6.64, 11.88], [-1.6, -4.99, 14.24], [-2.44, -7.19, 16.28], [-3.29, -3.32, 7.21], [-1.64, -1.67, 9.55], [-3.29, -3.32, 11.88], [1.62, -11.53, 13.97], [-0.12, -13.09, 17.08], [0.09, -9.97, 7.21], [1.74, -8.31, 9.55], [0.09, -9.97, 11.88], [1.94, -8.1, 14.14], [0.2, -10.02, 16.19], [0.06, -6.65, 7.21], [1.71, -4.99, 9.55], [0.06, -6.64, 11.88], [-4.66, -11.39, 14.52], [0.13, -5.66, 16.77], [0.03, -3.32, 7.21], [-4.91, -8.31, 9.55], [0.03, -3.32, 11.88], [-4.84, -8.26, 14.26], [-0.59, -2.78, 16.27], [-6.58, -6.65, 7.21], [-4.94, -4.99, 9.55], [-6.58, -6.64, 11.88], [-4.79, -5.03, 14.84], [-5.35, -7.2, 17.06], [-2.52, -7.38, 31.25], [-2.66, -4.84, 30.51], [-0.02, -4.86, 29.66], [-1.93, -6.79, 28.74], [-1.9, -4.08, 27.89], [-3.83, -6.02, 27.02], [-1.12, -5.97, 26.15], [-3.04, -7.91, 25.28], [-3.01, -5.19, 24.4], [-0.3, -5.14, 23.54], [-2.22, -7.09, 22.66], [-2.19, -4.38, 21.78], [-4.12, -6.34, 20.92], [-1.37, -6.24, 20.03], [1.36, -6.21, 19.21], [-3.3, -5.51, 18.43], [-0.57, -2.73, 31.25], [2.71, -10.16, 30.51], [-4.65, -6.85, 29.66], [0.02, -2.14, 28.74], [-3.12, -16.04, 27.89], [1.53, -11.34, 27.02], [-5.75, -7.96, 26.15], [-1.09, -3.26, 25.28], [2.36, -10.51, 24.4], [-4.93, -7.14, 23.54], [-0.28, -2.43, 22.65], [3.16, -9.69, 21.79], [1.22, -11.64, 20.88], [-6.04, -8.23, 20.03], [-3.32, -8.18, 19.07], [2.05, -10.77, 18.36], [-1.78, -14.69, 31.25], [-1.93, -12.15, 30.51], [0.71, -12.17, 29.66], [-1.2, -14.1, 28.74], [-1.17, -11.39, 27.89], [-3.1, -13.33, 27.02], [-0.39, -13.28, 26.15], [-2.31, -15.22, 25.28], [-2.27, -12.5, 24.4], [0.44, -12.45, 23.52], [-1.49, -14.4, 22.66], [-1.46, -11.67, 21.78], [-3.39, -13.63, 20.97], [-0.66, -13.55, 20.06], [-1.36, -3.54, 19.07], [-2.58, -12.79, 18.43], [0.17, -10.04, 31.25], [0.02, -7.5, 30.51], [-3.92, -14.16, 29.66], [0.75, -9.45, 28.74], [0.78, -6.73, 27.89], [-1.15, -8.68, 27.02], [1.56, -8.63, 26.15], [-0.36, -10.57, 25.28], [-0.32, -7.85, 24.4], [2.38, -7.8, 23.55], [0.45, -9.74, 22.65], [0.48, -7.03, 21.8], [-1.45, -8.98, 20.88], [1.29, -8.9, 20.05], [-2.59, -15.46, 19.22], [-0.59, -8.12, 18.34], [-4.47, -12.03, 31.25], [-4.61, -9.49, 30.51], [-1.97, -9.51, 29.66], [-3.88, -11.44, 28.74], [-3.85, -8.73, 27.89], [0.8, -4.03, 27.02], [-3.07, -10.62, 26.15], [1.59, -5.92, 25.28], [-4.96, -9.84, 24.4], [-2.25, -9.79, 23.53], [-4.18, -11.73, 22.66], [-4.16, -9.01, 21.78], [0.49, -4.32, 20.91], [-3.36, -10.89, 20.05], [-0.64, -10.84, 19.05], [-5.27, -10.13, 18.39]], "largest_force_eV_per_A": 0.02}, "notes_on_the_results": {"warnings": ["The joined cell has rearranged, moving an atom of In in In by 1.7 Å, and another search could end elsewhere.", "The calculated cell of In differs in shape from its measured one by over 5%, so the fit and the strains may not be the real crystal's.", "In the joined cell, through much of the slab of In, some distances between neighbours have changed by about 0.4 Å beyond any strain, so it may no longer have the structure that is named.", "Alone, the slab of TiAl₃ has rearranged, moving an atom of Al by 2.7 Å. Its bare levels are that slab's, and the work is measured against it.", "The joined cell is the search's own, and wasn't started again from the lower bare film, so it may not be the lowest. A lower one would have a higher work, and could have another line-up and dipole.", "The comparison with measurements had each search's own bare slabs and joined cell, so it doesn't test a work that is found this way."], "why_null": "Values of lattice_lengths_A and fit that aren't known to be sound are left out."}, "run_times": ["structure search with the learned potential PET-MAD and D3 (120 atoms): 166 s on 16 vCPUs (AMD EPYC).", "r²SCAN+rVV10 relaxation of a slab in our DFT code, 5 runs (40 to 120 atoms): 37 to 745 s each on 16 vCPUs (AMD EPYC, Intel Xeon).", "r²SCAN+rVV10 single point of a slab in our DFT code, 5 runs (40 to 120 atoms): 40 to 376 s each on 16 vCPUs (AMD EPYC, Intel Xeon).", "r²SCAN+rVV10 relaxation of the film that starts from the table's slab in our DFT code (80 atoms): 233 s on 16 vCPUs (Intel Xeon).", "r²SCAN+rVV10 single point of the film that starts from the table's slab in our DFT code (80 atoms): 152 s on 16 vCPUs (Intel Xeon)."]}